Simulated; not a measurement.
{"formula": "BiU2N2", "space_group": "I4/mmm", "property": "magnetic ground state among collinear orders", "method": {"name": "r²SCAN", "program": "dft", "known_error": "On compounds of Ce, Yb and the actinides in our tests, it told rightly whether a magnet has a net moment or is an antiferromagnet in 29 of 41, and gave moments to 30 of 43 that have no magnetic order."}, "notes": ["The moments are spins alone, and a site's is that within a sphere whose radius is about 0.4 of its atom's shortest bond.", "The values with spin–orbit coupling rest on a further run, with no atom moved and the spins started along c. All the others leave it out.", "The polarisation is averaged over about 0.1 eV.", "A partly filled 5f shell has several states in r²SCAN, and a calculation can end in one that is up to 0.1 eV per atom above the lowest, with another gap and another ranking of the magnetic orders. In our tests, r²SCAN's volumes for metals with moments on uranium ran from 4% too small to 7% too large. In our tests against measurement, r²SCAN bound U₂N₃ too strongly, by 0.12 to 0.15 eV per atom, though it had UN's formation energy right.", "The moments on uranium are the spins alone, without the orbital moment, which opposes the spin and is usually as large or larger. The real moments on uranium, and their order, may be quite different, and in many such metals they vanish.", "r²SCAN can give a metal moments that are too large, or that the real one lacks, and can choose the wrong order."], "caution": "Some of these results are doubtful; see the notes after them.", "structure": {"cell": {"a": 3.933, "c": 12.626}, "sites": [["Bi", "2a", 0, 0, 0], ["U", "4e", 0, 0, 0.3386], ["N", "4d", 0, 0.5, 0.25]], "relaxed_in": "r²SCAN", "starting_structure": "a measured one from the Crystallography Open Database"}, "values": {"magnetic_order": "ferromagnetic", "kind_of_order_is_decided_in_this_method": true, "net_moment_μB_per_formula_unit": 3.07, "magnetisation_T": 0.37, "site_moments_μB": {"Bi": -0.23, "U": 1.41, "N": -0.13}, "spin_polarisation_at_fermi_level_percent": 68, "with_spin_orbit": {"sizes_of_spin_moments_μB": {"Bi": 0.16, "U": 1.3}, "net_spin_moment_μB_per_formula_unit": 3.01}, "without_it_on_the_same_k_points": {"sizes_of_spin_moments_μB": {"Bi": 0.23, "U": 1.42}, "net_spin_moment_μB_per_formula_unit": 3.08}, "list_of_orders_from_another_structure_or_filling": [{"order": "parallel spins", "energy_meV_per_magnetic_atom": 0}, {"order": "spins opposed in none of the U–U pairs at 3.55 Å, none at 3.59 Å and all at 4.08 Å", "energy_meV_per_magnetic_atom": 15.8}, {"order": "spins opposed in none of the U–U pairs at 3.55 Å, half at 3.59 Å and none at 4.08 Å", "energy_meV_per_magnetic_atom": 22}, {"order": "spins opposed in none of the U–U pairs at 3.55 Å, all at 3.59 Å and all at 4.08 Å", "energy_meV_per_magnetic_atom": 82}, {"order": "spins opposed in all of the U–U pairs at 3.55 Å, all at 3.59 Å and none at 4.08 Å", "energy_meV_per_magnetic_atom": 87}]}, "ground_state": {"method": "r²SCAN", "program": "dft", "energy_above_hull_meV_per_atom": 0}, "notes_on_the_results": {"notes": ["By their coarse meshes of k-points, the list's energies can be several meV off.", "The runs in the list of orders had another structure, spin state or filling of the orbitals than the ground state, so their energies don't measure the coupling of its spins.", "Learned potentials relaxed some other structures of this formula and put them higher, and DFT didn't calculate them, so one may still be lower.", "This is the lowest state found from 21 collinear starts. The list's distances and energies, per U, are from rougher runs with fewer k-points, on one structure close to the final one. With the two compared states relaxed and with the full k-points, the best other state lies 9.0 meV per U higher. The list leaves out further states, from +101 up.", "Parallel spins gain 30 meV per U on leaving the crystal's symmetry, under which the electrons share a degenerate level's orbitals equally. That comes from filling some of those orbitals rather than others, together with the distortion, and mostly from the filling if the atoms hardly move.", "Spin–orbit coupling, which the search of orders leaves out, splits an f shell's levels by itself, so the real crystal may gain nothing by distorting.", "A distortion to a lower symmetry strains the crystal by up to 0.8%, which is averaged out in the structure that is given.", "It isn't a half-metal: the minority spin has a gap of 0.54 eV, but the Fermi level lies 0.14 eV below it. DFT can miss strong correlation in the 5f bands of uranium, so the real states at the Fermi level may be quite different."]}}